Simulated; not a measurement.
{"formula": "Zr2SiAsS2", "space_group": "P-4m2", "property": "orbital make-up of the electronic states", "method": {"name": "r²SCAN, with Löwdin's projections of the states", "program": "our DFT code", "known_error": "In our tests on 61 crystals, our DFT code and VASP agreed within 0.05 eV on a centre and 1 point on a share nine times in ten, but another choice of orbitals often changes a share by 10 to 60% of itself, and typically moves a centre by 0.1 eV, or by 0.3 for an early metal's d and 0.7 for a metal's p."}, "notes": ["Our DFT code projects the states on free atoms' orbitals, made orthogonal by Löwdin's method, and our own script averages over energy, so counts and shares are approximate.", "A shell's centre is the mean energy of the middle 80% of its filled states, over all its element's atoms, and its marks are the means around their 10% and 90% points. Its count includes its share of the bonds, so a formally empty shell has one too.", "Energies are from the Fermi level, and states are counted down to −17 eV. A shell may have gaps between its marks, so its centre is a mean and needn't be a level. Weight in a distant band can pull a mark far out, and the centre too.", "Densities of states are of both spins, and are converged to about 5%, except beside narrow peaks and in dips. Those at the Fermi level are averaged over about 0.1 eV, so beside a steep edge they take in its tail.", "The rest of the states lies in shells that aren't named, such as most elements' outer s, or in no orbital, as between the atoms. Most metals' empty p shells aren't projected on, so their neighbours' counts and shares take in part of that weight."], "structure": {"cell": {"a": 3.641, "c": 7.982}, "sites": [["Zr", "2g", 0, 0.5, 0.2688], ["Si", "1a", 0, 0, 0], ["As", "1b", 0.5, 0.5, 0], ["S", "2g", 0, 0.5, 0.623]], "relaxed_in": "r²SCAN", "starting_structure": "a calculated one, made by putting other elements into a structure from the Materials Project or the Crystallography Open Database and relaxing it with the learned potential PET-OMat"}, "values": {"filled_shells": {"Zr 4d": {"electrons_per_atom": 3.0, "centre_eV": null, "lower_mark_eV": null, "upper_mark_eV": -1.0}, "Si 3p": {"electrons_per_atom": 2.7, "centre_eV": null, "lower_mark_eV": null, "upper_mark_eV": -1.6}, "As 4s": {"electrons_per_atom": 1.5, "centre_eV": -12.42, "lower_mark_eV": -14.3, "upper_mark_eV": -5.8}, "As 4p": {"electrons_per_atom": 3.5, "centre_eV": -5.1, "lower_mark_eV": null, "upper_mark_eV": -2.5}, "S 3p": {"electrons_per_atom": 4.6, "centre_eV": -4.87, "lower_mark_eV": -6.7, "upper_mark_eV": -2.9}}, "states_at_the_fermi_level_per_eV_per_atom": 0.31, "mean_states_per_eV_per_atom_in_ranges_from_the_fermi_level": {"−1.5 to 0 eV": 0.16, "−0.3 to 0 eV": 0.27, "0 to 0.3 eV": 0.35, "0 to 1.5 eV": 0.64}, "shares_at_the_fermi_level_percent": {"Zr 4d": 65, "S 3p": 9, "Si 3p": 7, "As 4p": 5, "As 4s": 3, "the rest": 11}, "states_at_the_fermi_level_per_eV_per_atom_of_its_element": {"Zr 4d": 0.59, "Si 3p": 0.14, "As 4s": 0.054, "As 4p": 0.089, "S 3p": 0.083}}, "ground_state": {"method": "r²SCAN", "program": "our DFT code", "energy_above_hull_meV_per_atom": 68, "magnetic_order": "none"}, "notes_on_the_results": {"notes": ["Part of Zr 4d lies far down, among the s bands, which pull its lower mark down to −10.0 eV, and can pull its centre too, which comes out at −4.18 eV, so neither is given as a value.", "Part of Si 3p lies far down, among the s bands, which pull its lower mark down to −11.3 eV, and can pull its centre too, which comes out at −4.52 eV, so neither is given as a value.", "Part of As 4p lies far down, among the s bands, which pull its lower mark down to −9.1 eV, so that isn't given as a value.", "Within 1.5 eV of the Fermi level the density of states, per eV and atom and averaged over about 0.1 eV, is highest (0.99) at +1.25 eV. Within 1.5 eV of the Fermi level it is lowest (0.010) at −0.85 eV."]}, "run_times": {"this_property": ["Our DFT code, r²SCAN single point with density of states (6 atoms, 500 k-points, 2,916-point k-mesh for the density of states): 51 s on 4 vCPUs (AMD EPYC)."]}}